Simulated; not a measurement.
{"step": "CH3CH2CH3* → CH3CHCH3* + H*", "face": "tetragonal MoSi₂(110)", "about": "Part of a network of reactions for the thermal atomic layer deposition of MoSi2 on itself. The slab was cut from the crystal at rev-vdW-DF2's lattice (a = 3.215, c = 7.867 Å), and is 6.8 Å thick, with its lowest 50% of atoms held and Mo and Si outermost. In rev-vdW-DF2 its surface energy is 8% above that of the lowest face that was tried, (112), at chemical potentials midway between those of the film's equilibria with its two neighbouring solids. In rev-vdW-DF2's tests of this slab with Cl, CO and an adatom, a finer k-mesh than the energies' moved an energy of adsorption by up to 0.005 eV (0.2%), a wider cell (where the site was the same) by 0.007 eV (0.3%), and more held layers by 0.04 eV (2.1%), where the percentages are of those energies' mean size. The film is taken to be this form of the crystal, though it may grow in another, or be amorphous.", "method": "Plane-wave PAW DFT in our DFT code. rev-vdW-DF2 made the structures and vibrations, from starts that learned potentials proposed, and r²SCAN+rVV10, optB88-vdW and RPBE are single points on those structures. optB88-vdW is close kin to rev-vdW-DF2, so their agreement shows little, and RPBE has no dispersion, so it binds large fragments too weakly. A star marks what is adsorbed. Each fragment is alone in its cell on a clean face, where a film that grows is crowded and rough. Energies are electronic, with no zero-point energy unless they say so. The slab is Mo28Si56, with its lowest 42 atoms held, in a cell of 1.25 nm² by 25 Å, with a dipole correction. Its k-mesh is 2×2 shifted for structures and 3×3 for energies, which are extrapolated from a Gaussian smearing of 0.2 eV. Each energy had a search for lower electronic states. rev-vdW-DF2's also tested for a magnet, and the other methods have spin only where it found one. Wavenumbers are with the slab held still, so by the reduced mass the stretch of a bond to one of its atoms is too low, by up to about half where that atom is much the lighter. Reactants and products are each at their lowest found, and apart, from runs that aren't among those timed here. Free molecules and solids were relaxed in rev-vdW-DF2 too, in cells and meshes of their own, and each method has one cutoff for them and the slab. Atoms count as bonded within 1.22 times the sum of their covalent radii plus 0.1 Å, and hollows of different stacking aren't told apart.", "search": "The learned potential PET-MAD began 18 scans and 40 guesses with the bonds half made, and refined the lowest, which it also tried at 24 other places. Another learned potential climbed from 32 copies of the lowest tops. DFT tried 3 of the lowest paths, and a lower one may exist. Moves between sites and conformers are taken to be faster than the step. One calculator jumped between all these structures, which is the likely cause of any warning on its trajectory's energy.", "known_errors": ["Against 15 barriers of small molecules on Ru, Rh, Ir and NiAl, derived from measurements (three are those of functionals that match molecular beams, one of them RPBE), the mean absolute error was 0.41 eV (46% of the mean size) in rev-vdW-DF2, 0.50 (55%) in r²SCAN+rVV10, 0.35 (39%) in optB88-vdW and 0.16 (18%) in RPBE. On average rev-vdW-DF2 put the 7 from the gas 0.56 eV (77%) too low, the 5 splittings on the surface 0.29 eV (31%) too low and the 3 recombinations 0.28 eV (22%) too high. In rev-vdW-DF2, 29 differences between them of over 0.2 eV (0.87 on average) were 58% off, and 86% had the right sign. So rev-vdW-DF2 missed our pass mark (0.2 eV and 25%, with differences under 50% off and 85% right in sign). RPBE met it. Trends between faces are barely tested. No measured case had a halogen, a precursor or a large ligand, or was on Mo or a silicide.", "A random 162 steps were searched again on PET-MAD alone, about three times as hard and from another seed. In rev-vdW-DF2 its top was over 0.1 eV lower (about 14% of a typical barrier) in 24, and that much higher in 11. Only 10 of the lower ones were converged saddles that lead to the products, and those were at most 0.5 eV lower.", "As a test of the program alone, VASP made r²SCAN+rVV10 single points on the same structures for 1099 steps of smaller fragments without spin. Its barriers differed from our DFT code's by a mean 0.004 eV (0.6% of their mean size), and by at most 0.03."], "outcome": "The top is a saddle that was converged on DFT's forces, with a negative curvature along its mode. DFT relaxations from its two sides gave the structures before and after it. Those could stop at 0.05 eV/Å, so either may be a shelf and no true minimum.", "top_above_the_reactants_eV": {"rev-vdW-DF2": 0.99, "r²SCAN+rVV10": 1.07, "optB88-vdW": 1.06, "RPBE": 1.28, "range": "0.29 eV, 26% of their mean size (0.08 eV without RPBE)"}, "top_above_the_free_molecule_eV": {"rev-vdW-DF2": 0.5, "r²SCAN+rVV10": 0.55, "optB88-vdW": 0.52, "RPBE": 1.41, "range": "0.91 eV, 122% of their mean size (0.05 eV without RPBE)", "signs": "agree"}, "reaction_energy_eV": {"rev-vdW-DF2": 0.43, "r²SCAN+rVV10": 0.49, "optB88-vdW": 0.43, "RPBE": 0.77, "range": "0.34 eV, 64% of their mean size (0.06 eV without RPBE)", "signs": "agree"}, "rates": {"about": "By transition-state theory, at kT/h over the highest in free energy of the top and the two sides, with no tunnelling, diffusion or count of equivalent paths. Where two fragments meet, a constant is per site, and is to be multiplied by both coverages. The adsorbate's atoms vibrate harmonically on a rigid slab, with imaginary modes and those under 50 cm⁻¹ raised to that, which understates the entropy of what is loosely bound.", "°C": [200, 300, 400], "forward": {"rev-vdW-DF2_zero_point_change_to_the_top_eV": -0.14, "rev-vdW-DF2_prefactor_over_the_top_at_300_°C_per_s": "5.4e+11", "log10_rate_constant_per_s": {"rev-vdW-DF2": [2.7, 4.3, 5.5], "r²SCAN+rVV10": [1.8, 3.6, 4.8], "optB88-vdW": [2.0, 3.7, 4.9], "RPBE": [-0.4, 1.8, 3.3], "range": [3.1, 2.5, 2.2], "range_without_RPBE": [0.9, 0.7, 0.7]}}, "backward": {"rev-vdW-DF2_zero_point_change_to_the_top_eV": 0.02, "rev-vdW-DF2_prefactor_over_the_top_at_300_°C_per_s": "7.7e+12", "log10_rate_constant_per_s": {"rev-vdW-DF2": [6.8, 7.8, 8.6], "r²SCAN+rVV10": [6.5, 7.6, 8.4], "optB88-vdW": [5.9, 7.2, 8.0], "RPBE": [7.3, 8.2, 9.0], "range": [1.4, 1.0, 1.0], "range_without_RPBE": [0.9, 0.6, 0.6]}}, "from_the_gas": {"about": "Of an ideal gas that is trapped at every collision, and then either leaves or takes this step, on 15 sites a nm².", "collisions_per_site_and_s_at_10_Pa": [12000.0, 11000.0, 10000.0], "log10_chance_per_collision": {"rev-vdW-DF2": [-7.7, -6.9, -6.3], "r²SCAN+rVV10": [-8.3, -7.4, -6.7], "optB88-vdW": [-7.9, -7.1, -6.4], "RPBE": [-17.5, -14.9, -13.1], "range": [9.8, 8.0, 6.8], "range_without_RPBE": [0.6, 0.5, 0.4]}}}, "in_rev-vdW-DF2": {"apart": {"CH3CH2CH3*": "H to 1 Mo", "CH3CHCH3*": "C to 1 Si", "H*": "H to 1 Mo"}, "along_the_path": {"before": {"eV_against_the_top_on_the_structures_mesh": -0.99, "parting_C5–H7_Å": 1.14, "bonded": "H to 1 Mo"}, "top": {"eV_against_the_top_on_the_structures_mesh": 0.0, "parting_C5–H7_Å": 1.8, "bonded": "C to 1 Mo; H to 1 Mo and 1 Si"}, "after": {"eV_against_the_top_on_the_structures_mesh": -0.08, "parting_C5–H7_Å": 2.32, "bonded": "C to 1 Mo; H to 1 Mo and 1 Si"}}, "at_the_top": {"bonds_to_the_slab_Å": {"C5–Mo(s)": [2.46], "H7–Mo(s)": [1.78], "H7–Si(s)": [1.84]}, "own_bonds_Å": {"C1–C5": 1.52, "C5–C8": 1.52}, "bader_charge_e": -0.54, "bader_charges_e": {"C1": 0.02, "C5": -0.18, "C8": 0.02}, "work_function_eV": {"clean": 4.45, "with_it": 4.34}, "d_band_centre_of_the_bonded_atoms_when_clean_eV": -0.11, "largest_move_of_a_slab_atom_Å": 0.1, "wavenumbers_cm-1": "484i 41 70 93 218 224 247 253 402 458 592 853 894 902 934 1075 1079 1155 1283 1345 1363 1418 1426 1435 1437 1670 2890 2893 2936 2940 2967 2978 2983", "structure_Å": "C1 0.00 0.00 3.13; H2 0.09 -0.21 4.22; H3 -0.31 1.06 3.03; H4 -0.82 -0.62 2.74; C5 1.33 -0.27 2.44; H6 1.54 -1.35 2.49; H7 1.01 1.02 1.23; C8 2.47 0.48 3.11; H9 2.49 0.26 4.19; H10 3.45 0.21 2.70; H11 2.36 1.58 3.00; Mo(s) 1.28 -0.22 -0.02; Si(s) 0.45 2.28 0.02"}}, "notes": ["In RPBE the reactant lies above the free molecule at this structure, so that method's rates here mean little.", "No barrier was sought between the gas and its adsorbed state."], "run_times": ["a search for a fragment's poses with the learned potential PET-MAD (95 atoms): 554 s on 16 vCPUs (AMD EPYC).", "a search for a step's saddles with the learned potential PET-MAD (95 atoms): 804 s on 16 vCPUs (Intel Xeon).", "rev-vdW-DF2 search for a saddle and its ends in our DFT code, with the learned potential PET-MAD choosing the steps, 2 runs (95 atoms): 426 to 663 s each on 16 vCPUs (AMD EPYC, Intel Xeon).", "rev-vdW-DF2 relaxation of a slab in our DFT code (84 atoms): 23 s on 16 vCPUs (AMD EPYC).", "rev-vdW-DF2 single point on a slab in our DFT code, with a search for lower electronic states, 3 runs (84 to 95 atoms): 23 to 492 s each on 16 vCPUs (AMD EPYC, Intel Xeon).", "r²SCAN+rVV10 single point on a slab in our DFT code, with a search for lower electronic states, 2 runs (84 to 95 atoms): 89 to 295 s each on 16 vCPUs (AMD EPYC, Intel Xeon).", "optB88-vdW single point on a slab in our DFT code, with a search for lower electronic states, 2 runs (84 to 95 atoms): 34 to 50 s each on 16 vCPUs (AMD EPYC).", "RPBE single point on a slab in our DFT code, with a search for lower electronic states, 2 runs (84 to 95 atoms): 37 to 48 s each on 16 vCPUs (AMD EPYC).", "searches for saddles and their ends with a learned potential, and not DFT (95 atoms): 19 s on one shared H100.", "rev-vdW-DF2 force constants of an adsorbate by finite differences in our DFT code, 2 runs (95 atoms): 444 to 566 s each on 16 vCPUs (AMD EPYC, Intel Xeon)."]}